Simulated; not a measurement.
{"formula": "YSn2", "space_group": "Cmcm", "property": "electric field gradients and quadrupole couplings", "method": {"name": "r²SCAN", "program": "dft", "known_error": "In our tests on 74 crystals, 83 quadrupole couplings of various elements lay typically 10% from the measured ones, and within 25% four times in five, though small ones can be far off."}, "notes": ["The gradients are for atoms at rest. Vzz is the tensor's principal value of largest size. A site's number counts its element's sites in the structure's order.", "Spin–orbit coupling is left out, which can move the gradients at and beside Sn. In our tests it moved some heavy elements' by next to nothing, and Bi's in Bi₂Se₃ by over half."], "caution": "Some of these results are doubtful; see the notes after them.", "values": {"sites": {"Y": {"Vzz_1e21_V_per_m2": -0.79, "asymmetry": 0.69}, "Sn1": {"Vzz_1e21_V_per_m2": 18.6, "asymmetry": 0.78, "Vzz_axis": "along b"}, "Sn2": {"Vzz_1e21_V_per_m2": -16.4, "asymmetry": 0.05, "Vzz_axis": "along b"}}}, "structure": {"cell": {"a": 4.395, "b": 16.659, "c": 4.323}, "sites": [["Y", "4c", 0, 0.1009, 0.25], ["Sn", "4c", 0, 0.4395, 0.25], ["Sn", "4c", 0, 0.7486, 0.25]], "relaxed_in": "r²SCAN", "starting_structure": "a calculated one from the Materials Project"}, "ground_state": {"method": "r²SCAN", "program": "dft", "energy_above_hull_meV_per_atom": 0, "magnetic_order": "none"}, "notes_on_the_results": {"notes": ["By Löwdin's projections, Sn1's p orbital along the axis of Vzz holds 0.79 electrons, and the two across it 1.01 each on average; Sn2's p orbital along the axis of Vzz holds 1.05 electrons, and the two across it 0.81 each on average. These counts move charge from anions to cations, so they compare only between sites with like neighbours, and to about 0.03 electron. They can explain a change of tens of percent in a gradient, but no smaller one.", "At Y, a coarser mesh of k-points may change the gradient by up to a quarter, or by 0.04 × 10²¹ V/m² where it is small."]}, "run_times": {"this_property": ["r²SCAN single point with electric field gradients (6 atoms, 2,688 k-points): 8 s on 16 vCPUs (AMD EPYC).", "r²SCAN single point with electric field gradients (6 atoms, 1,200 k-points): 12 s on 4 vCPUs (AMD EPYC).", "r²SCAN single point (6 atoms, 512 k-points): 12 s on 4 vCPUs (AMD EPYC).", "Together these used 3.7 vCPU-minutes."]}}